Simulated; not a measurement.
{"formula": "AgSnVO5", "space_group": "C2/c", "property": "electronic permittivity and Born charges", "method": {"name": "HSE06 perturbation theory, with the ions held, on the structure from r²SCAN", "program": "dft", "known_error": "In our tests of HSE06 on 19 crystals without moments, the electronic permittivity was typically 2% from the measured one, and at worst 35% too low."}, "notes": ["The indices and the reflectance, at normal incidence, hold well below the gap and above the vibrations, and the polarisability is by Clausius and Mossotti's relation. A single permittivity is a mean over directions, and the single index and the reflectance follow from the mean electronic permittivity. The principal indices are listed lowest first, and the birefringence is their spread.", "Tensors have x along a and y in the plane of a and b, and a Born tensor is that of the atom at its site's listed position, with a row for each direction of the field. An element's sites are numbered in the structure's order.", "The values leave out spin–orbit coupling.", "The remaining notes are on the crystal's structure and ground state.", "r²SCAN puts Cu's and Ag's filled d levels too high, so such a compound's gap is typically 0.8 to 1.5 eV too narrow, and can close."], "caution": "Some of these results are doubtful; see the notes after them.", "values": {"electronic_permittivity": 4.03, "refractive_index": 2.01, "principal_refractive_indices": [1.97, 1.98, 2.073], "birefringence": 0.103, "reflectance_below_the_gap": 0.112, "electronic_polarisability_Å3_per_formula_unit": 13.0, "electronic_permittivity_tensor": [[3.88, 0, 0], [0, 4.3, 0], [0, 0, 3.92]], "born_charges_e": [{"site": "Ag", "mean": 1.32, "tensor": [[1.2, 0, 0.01], [0, 1.61, 0], [-0.04, 0, 1.13]]}, {"site": "Sn", "mean": 4.96, "tensor": [[4.79, 1.02, -0.2], [0.97, 5.1, -0.18], [1.0, -0.26, 4.99]]}, {"site": "V", "mean": 4.13, "tensor": [[3.83, 0, 0.51], [0, 4.68, 0], [-0.5, 0, 3.88]]}, {"site": "O1", "mean": -1.99, "tensor": [[-1.61, 0, 0.61], [0, -1.88, 0], [0.34, 0, -2.49]]}, {"site": "O2", "mean": -2.07, "tensor": [[-1.72, 0.99, 0.74], [0.98, -2.59, -1.13], [0.75, -1.17, -1.91]]}, {"site": "O3", "mean": -2.13, "tensor": [[-2.39, -1.08, -1.2], [-1.11, -2.17, -1.0], [-1.15, -0.79, -1.84]]}]}, "structure": {"cell": {"a": 7.106, "b": 9.016, "c": 7.356, "beta": 113.69}, "sites": [["Ag", "4e", 0, 0.3307, 0.25], ["Sn", "4a", 0, 0, 0], ["V", "4e", 0, 0.6734, 0.25], ["O", "4e", 0, 0.0801, 0.25], ["O", "8f", 0.0937, 0.2123, 0.6206], ["O", "8f", 0.1925, 0.4366, 0.9112]], "relaxed_in": "r²SCAN", "starting_structure": "a calculated one from the Alexandria database"}, "ground_state": {"method": "r²SCAN", "program": "dft", "energy_above_hull_meV_per_atom": 33, "magnetic_order": "none"}, "notes_on_the_results": {"notes": ["The structure's stability wasn't tested in HSE06. In r²SCAN a vibration at Γ is imaginary, at 40i cm⁻¹."]}, "run_times": {"this_property": ["HSE06 single point (16 atoms, 3×3×3 k-mesh): 25 s on 16 vCPUs (Intel Xeon).", "HSE06 DFPT permittivity and Born charges with their ground state (16 atoms, 3×3×3 k-mesh, further k-points of its own for the field's response): 1.7 min on 16 vCPUs (Intel Xeon).", "Together these used 34 vCPU-minutes."]}}